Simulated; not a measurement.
{"formula": "Ra2LuIrO6", "space_group": "Fm-3m", "property": "Bader charges", "method": {"name": "r²SCAN, with Bader's analysis of the density", "program": "our DFT code", "known_error": "In our tests on over 100 crystals, our DFT code's and VASP's mean charges of an element differed by 0.01 e in the median, and by about 0.3 e at most, in perchlorates, where our DFT code's match a calculation with all the electrons."}, "notes": ["A Bader charge is not an oxidation state: in a salt it's usually smaller, and in an alloy it also counts how the atoms share the space.", "Our own script averages the atoms' charges, and gives any maximum of the density on a bond between two like atoms of a non-metal or metalloid to those atoms.", "Electrons between the atoms, as in an electride, count as an atom's unless the density has a maximum there.", "The values leave out spin–orbit coupling.", "The remaining notes are on the crystal's structure and ground state.", "Nearly all the compounds of Ra from which the hull is built are copies of like elements' compounds, so a missing competing phase is likelier than usual.", "Without a U, r²SCAN can turn an insulating oxide or halide with moments into a metal.", "The magnetic orders were compared without spin–orbit coupling, which is strong on Ir, and can change which is lowest.", "r²SCAN can give a metal moments that are too large, or that the real one lacks, and can choose the wrong order."], "caution": "The crystal's structure or ground state is in some doubt; see the notes after the results.", "structure": {"cell": {"a": 8.374}, "sites": [["Ra", "8c", 0.25, 0.25, 0.25], ["Lu", "4a", 0, 0, 0], ["Ir", "4b", 0.5, 0.5, 0.5], ["O", "24e", 0.2629, 0, 0]], "relaxed_in": "r²SCAN", "starting_structure": "a guess, made by putting other elements into another crystal's structure, with its cell estimated from like compounds, by learned potentials and a fit to DFT's volumes"}, "values": {"mean_charges_e": {"Ra": 1.62, "Lu": 2.16, "Ir": 2.0, "O": -1.23}, "mean_basin_volumes_Å3": {"Ra": 24.3, "Lu": 11.4, "Ir": 11.2, "O": 12.6}}, "ground_state": {"method": "r²SCAN", "program": "our DFT code", "energy_above_hull_meV_per_atom": 0, "magnetic_order": "ferromagnetic"}, "notes_on_the_results": {"notes": ["The remaining notes are on the crystal's structure and ground state.", "The Ir ions lie on a symmetry axis and, by a rough count from the net moment, may have their d level partly filled. Uniform strains that split it led to no clearly lower state, but no run started from a Jahn–Teller distortion that alternates from ion to ion. So r²SCAN could have missed a gap that needs such a distortion, or an order of the orbitals or charges.", "By the formula's charges, its Ir has four 5d electrons, and in an octahedron spin–orbit coupling usually leaves such an ion with no moment (J = 0). So the real crystal may well have no moments on Ir, and no order of them. In our tests K₂OsBr₆ and Ba₂YIrO₆ kept their moments even with the coupling, though both are really non-magnetic (Warzanowski et al., doi:10.1103/PhysRevB.108.125120, 2023; and Hammerath et al., arXiv:1707.06027, 2017)."]}, "run_times": {"this_property": ["Our DFT code, r²SCAN single point with Bader charges (10 atoms, 1,024 k-points, spin-polarised): 59 s on 4 vCPUs (Intel Xeon)."]}}